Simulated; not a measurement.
{"formula": "Sr2P6O17", "space_group": "P2_1", "property": "piezoelectric response", "method": {"name": "r²SCAN, from the Berry phases and stresses of strained cells, the Born charges and the vibrations at Γ, at 0 K", "program": "dft", "known_error": "In our tests of r²SCAN on three crystals like wurtzite, d₃₃ was 2 to 20% from the measured one, and a soft crystal's coefficients, or those whose electrons' and atoms' parts largely cancel, can be much further off."}, "notes": ["The coefficients are the independent ones of one domain, in Voigt's notation, with x along a and y in the plane of a and b. e is for a held strain, and d for a free crystal. Both change sign in the inverted crystal.", "The remaining notes are on the crystal's structure and ground state.", "The gap in r²SCAN is typically 20 to 30% too narrow, by our tests."], "caution": "Some of these results are doubtful; see the notes after them.", "structure": {"cell": {"a": 7.189, "b": 13.318, "c": 7.204, "beta": 105.33}, "sites": [["Sr", "2a", 0.19, 0, 0.3784], ["Sr", "2a", 0.2155, 0.7143, 0.6716], ["P", "2a", 0.0134, 0.7799, 0.1016], ["P", "2a", 0.2425, 0.4595, 0.0228], ["P", "2a", 0.2592, 0.4911, 0.4466], ["P", "2a", 0.318, 0.2695, 0.4985], ["P", "2a", 0.3243, 0.9666, 0.8817], ["P", "2a", 0.34, 0.1811, 0.8839], ["O", "2a", 0.079, 0.8212, 0.3], ["O", "2a", 0.0946, 0.552, 0.4727], ["O", "2a", 0.1238, 0.1846, 0.8908], ["O", "2a", 0.1443, 0.5239, 0.8617], ["O", "2a", 0.1464, 0.7505, 0.9882], ["O", "2a", 0.1521, 0.3537, 0.031], ["O", "2a", 0.1693, 0.1924, 0.4134], ["O", "2a", 0.2064, 0.3754, 0.4618], ["O", "2a", 0.2269, 0.979, 0.0359], ["O", "2a", 0.2553, 0.5065, 0.2223], ["O", "2a", 0.2469, 0.9033, 0.7091], ["O", "2a", 0.3517, 0.076, 0.7856], ["O", "2a", 0.3634, 0.2614, 0.7338], ["O", "2a", 0.4564, 0.5155, 0.5623], ["O", "2a", 0.455, 0.435, 0.0198], ["O", "2a", 0.479, 0.1921, 0.0709], ["O", "2a", 0.4942, 0.7748, 0.5459]], "relaxed_in": "r²SCAN", "starting_structure": "a measured one from the Crystallography Open Database"}, "values": {"largest_longitudinal_e_C_per_m2": 0.68, "largest_longitudinal_d_pC_per_N": 10.2, "largest_shear_d_pC_per_N": 9.7, "size_of_hydrostatic_d_pC_per_N": null, "largest_longitudinal_g_mV_m_per_N": 145, "largest_thickness_coupling_k2_percent": null, "largest_shear_thickness_coupling_k2_percent": null, "largest_clamped_film_e31f_C_per_m2": 0.28, "largest_harvesting_figure_GPa": 1.4, "e_C_per_m2": {"e14": -0.08, "e16": 0.0, "e21": 0.29, "e22": 0.68, "e23": 0.09, "e25": -0.11, "e34": 0.02, "e36": -0.06}, "d_pC_per_N": {"d14": -3.9, "d16": -0.4, "d21": 2.6, "d22": 10.2, "d23": -0.7, "d25": -4.2, "d34": 0.7, "d36": -2.9}, "elastic_constants_GPa": {"C11": 86.7, "C12": 8.8, "C13": 16.9, "C22": 65.7, "C23": 6.1, "C33": 64.6, "C44": 21.3, "C55": 36.0, "C66": 20.1, "C15": 3.2, "C25": 2.4, "C35": -7.9, "C46": -1.4}}, "ground_state": {"method": "r²SCAN", "program": "dft", "energy_above_hull_meV_per_atom": 0, "magnetic_order": "none"}, "notes_on_the_results": {"notes": ["The longitudinal e is largest in size along b, at +0.68 C/m². Of that, +0.07 comes from the electrons with the atoms held, and +0.61 from the atoms' shifts.", "The coupling k² of a plate's longitudinal thickness vibration is too unsure to count as a result, since a strain or a vibration is so soft that a small error in its stiffness would change it by more than a quarter. A shear thickness vibration's k² is too unsure to count as a result, since a small error in the forces would change it by more than a quarter.", "In a film that its substrate holds in the plane, the transverse coefficient e₃₁,f, which is the charge on its faces for a stretch in the plane, is up to 0.28 C/m² in size, with the film's normal along (x, y, z) = (0.25, 0.92, 0.30). With that normal, e₃₁,f is +0.28 C/m² for a stretch along (x, y, z) = (0.91, −0.12, −0.39), against +0.07 for one across that. Of the +0.28, −0.03 comes from the electrons with the atoms held, and +0.31 from the atoms' shifts. The harvesting figure e₃₁,f²/ε is up to 1.4 GPa, with the normal along (x, y, z) = (0.66, 0.53, 0.54), where the film's relative permittivity is 6.1.", "In size, the largest longitudinal d is 10.2 pC/N, along b. The largest voltage coefficient g of a plate with electrodes on its faces, which is d over the free crystal's permittivity, both along its normal, is 145 mV m/N, along b. The largest shear coefficient of any cut is 9.7 pC/N in size, with the field along (x, y, z) = (0.28, 0.83, 0.48), and the shear in a plane that contains the field. The hydrostatic coefficient is too unsure to count as a result, since a small error in the forces would change it by more than a quarter. For a field along the polar axis, in whichever sense gives the larger result, the least of the three principal strain coefficients is −1.7 pC/N.", "Those oversensitive figures came out as follows: the longitudinal k² 10.2%, the shear k² 2.7% and the hydrostatic coefficient 12.1 pC/N."]}, "run_times": {"this_property": ["r²SCAN DFPT Γ-point phonons, permittivity and Born charges with their ground state (50 atoms, 20 k-points, further k-points of its own for the field's response): 7.2 min on 16 vCPUs (AMD EPYC).", "r²SCAN single point with Berry-phase polarisation, 9 runs (50 atoms, 32 k-points): 25 to 56 s each on 16 vCPUs, summing to 6.0 min.", "Together these used 3.5 vCPU-hours."]}}